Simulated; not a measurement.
{"step": "Ir(CH2CHCHCH2)(Cp)* → Ir(cyclo[CCHCHCHCH])(CH2CHCHCH2)* + H*", "covered_by": "CO*, 14 in the cell, or 7.7 a nm²", "abbreviations": {"Cp": "cyclopentadienyl, C5H5"}, "face": "Ir(211)", "about": "Part of a network of reactions for the thermal atomic layer deposition of Ir on itself. The slab was cut from the crystal at rev-vdW-DF2's lattice (a = 3.859 Å), and is 8.5 Å thick, with its lowest 50% of atoms held. It has (111) terraces three atoms wide, between (100) steps. In rev-vdW-DF2's tests of this slab with Cl, CO and an adatom, a finer k-mesh than the energies' moved an energy of adsorption by up to 0.008 eV (0.4%), a wider cell (where the site was the same) by 0.009 eV (0.5%), and more held layers by 0.02 eV (1.2%), where the percentages are of those energies' mean size.", "method": "Plane-wave PAW DFT in our DFT code. rev-vdW-DF2 made the structures and vibrations, from starts that learned potentials proposed, and r²SCAN+rVV10, optB88-vdW and RPBE are single points on those structures. optB88-vdW is close kin to rev-vdW-DF2, so their agreement shows little. RPBE has no dispersion, so it binds large fragments too weakly, to the slab and to each other. A star marks what is adsorbed. Energies are electronic, with no zero-point energy unless they say so. PET-MAD ran with D3 dispersion. The slab is Ir120, with its lowest 60 atoms held, in a cell of 1.82 nm² by 27.5 Å, with a dipole correction. Its k-mesh is 2×2 shifted for structures and 2×2 shifted for energies, which are extrapolated from a Gaussian smearing of 0.2 eV. Each energy had a search for lower electronic states. rev-vdW-DF2's also tested for a magnet, and the other methods have spin only where it found one. In a bond or a structure the slab's atoms are marked (s) and the layer's (l), and z is from the slab's highest atom under the layer alone. Atoms count as bonded within 1.22 times the sum of their covalent radii plus 0.1 Å, and hollows of different stacking aren't told apart. Wavenumbers are with the slab held still, so by the reduced mass the stretch of a bond to one of its atoms is too low, by up to about half where that atom is much the lighter. The layer is held still too, so the stretch of a heavy atom's bond to one of its light atoms can be several times too low. The layer's copies are spectators, and whatever the equation names is added to them. Every structure has that same count, which stay whole on the slab but are arranged anew, and its energy is taken against the layer alone, as its own search arranged it, which needn't be the lowest way. What is added can squeeze the spectators into the rest of a small cell, which can cost more than on a wide face at this coverage. Only a metal atom that is added, bare or in a complex, may bond to spectators, and not if one of its ligands is their like. Any other bond to one counts as another species, and so as another step. Whether such a layer would form, or last at a process's temperature, isn't tested here. Each reactant and product is at its lowest found, in a cell of its own with the whole layer. But Ir(CH2CHCHCH2)(Cp)* was sought by landing the free molecule, so a lower form may lie behind a barrier. A path may pass through such a form, and the values still count from the given one.", "the_layer_alone_in_rev-vdW-DF2": {"copies_by_their_bonds": {"C to 1 Ir": 14}}, "search": "The learned potential PET-MAD began 18 scans and 40 guesses with the bonds half made, tried tops in 112 further arrangements of the spectators, and refined the lowest. A further search put DFT's top on the clean face among the spectators. DFT tried only the lowest few paths, and a lower one may exist. Moves between sites, of the spectators too, are taken to be faster than the step.", "known_errors": ["Against 15 barriers of small molecules on Ru, Rh, Ir and NiAl, derived from measurements (three are those of functionals that match molecular beams, one of them RPBE), the mean absolute error was 0.41 eV (46% of the mean size) in rev-vdW-DF2, 0.50 (55%) in r²SCAN+rVV10, 0.35 (39%) in optB88-vdW and 0.16 (18%) in RPBE. On average rev-vdW-DF2 put the 7 from the gas 0.56 eV (77%) too low, the 5 splittings on the surface 0.29 eV (31%) too low and the 3 recombinations 0.28 eV (22%) too high. In rev-vdW-DF2, 29 differences between them of over 0.2 eV (0.87 on average) were 58% off, and 86% had the right sign. So rev-vdW-DF2 missed our pass mark (0.2 eV and 25%, with differences under 50% off and 85% right in sign). RPBE met it. Trends between faces are barely tested. No measured case had a halogen, a precursor or a large ligand, or was on Mo or a silicide.", "In all 26 whole reactions that were checked against tabulated enthalpies (of metal halides, carbonyls and RuO₄), all four methods put the way from the gaseous precursor to the film too far uphill, by a mean 1.6 to 1.9 eV a molecule (47% to 57% of the mean size). Their spread doesn't show this error, and how it's shared among the steps is unknown.", "That check is of clean faces. Among spectators only two values were checked, water's binding among O on Ru and CO's barrier to burning among O on Rh (with 0.44 of a layer, against the measured 0.5), and the mean absolute error was 0.18 eV (20% of the mean size) in rev-vdW-DF2, 0.33 (37%) in r²SCAN+rVV10, 0.18 (21%) in optB88-vdW and 0.27 (30%) in RPBE. These are too few for a pass.", "A lower arrangement may exist. A fragment that is no step's reactant has seldom had such a start.", "Of 161 random states and tops on covered faces, a search twice as long from another seed found one lower by over 0.1 eV for 29 (18%), by 1.12 eV at most, and only a higher one for 25. It found one for 1 of the 2 that had none.", "In 14 random cases with no spin in the narrower cells, VASP's r²SCAN+rVV10 gave the saddles' heights over their two ends within 0.008 eV of this program's on average (1.0% of their mean size), and 0.04 eV at worst."], "outcome": "The top is a saddle that was converged on DFT's forces, with a negative curvature along its mode. DFT relaxations from its two sides gave the structures before and after it. Those could stop at 0.05 eV/Å, so either may be a shelf and no true minimum.", "top_above_the_reactants_eV": {"covered": {"rev-vdW-DF2": 1.06, "r²SCAN+rVV10": 1.08, "optB88-vdW": 1.18, "RPBE": 1.3, "range": "0.24 eV, 21% of their mean size (0.12 eV without RPBE)"}, "clean": {"r²SCAN+rVV10": 0.3, "optB88-vdW": 0.35, "RPBE": 0.35}}, "top_above_the_free_molecule_eV": {"covered": {"rev-vdW-DF2": -1.81, "r²SCAN+rVV10": -2.37, "optB88-vdW": -1.77, "RPBE": 1.86, "range": "4.23 eV, 217% of their mean size (0.60 eV without RPBE)", "signs": "differ, but only by RPBE's"}, "clean": {"rev-vdW-DF2": -4.16, "r²SCAN+rVV10": -4.81, "optB88-vdW": -3.95, "RPBE": -1.49}}, "rise_of_the_top_from_the_clean_face_eV": {"r²SCAN+rVV10": 2.44, "optB88-vdW": 2.17, "RPBE": 3.35, "signs": "agree"}, "entrance": "PET-MAD pressed the molecule through the layer onto the slab and lifted it off in several ways, and DFT relaxed only the highest point of the lowest one or two, with the height of its centre held and springs that keep its bonds from stretching far, which can raise it. A point whose layer then moved by over 0.8 Å is passed over, so the easiest way in may be lower. It lay 5.5 Å from the slab, and at 0.13 eV against the free molecule in rev-vdW-DF2. It was still 1.8 Å above the layer there, so that energy probably comes from bending the molecule or rearranging the layer, which weren't told apart. It may be a real cost of getting ready to bind, or may be the search's. The layer moved by up to 0.3 Å in that relaxation, so a point further in may lie higher.", "rates": {"about": "By transition-state theory, at kT/h over the highest in free energy of the top and the two sides, with no tunnelling, diffusion or count of equivalent paths. Where two fragments meet, a constant is per site, and is to be multiplied by both coverages. The adsorbate's atoms vibrate harmonically on a rigid slab, with imaginary modes and those under 50 cm⁻¹ raised to that, which understates the entropy of what is loosely bound. They leave out the layer's own vibrations and the entropy of its arrangements. The products apart have no energy here, so no rise to them is counted.", "°C": [200, 300, 400], "forward": {"rev-vdW-DF2_zero_point_change_to_the_top_eV": -0.23, "rev-vdW-DF2_prefactor_over_the_top_at_300_°C_per_s": "2.5e+12", "log10_rate_constant_per_s": {"rev-vdW-DF2": [3.5, 5.1, 6.2], "r²SCAN+rVV10": [3.3, 4.9, 6.1], "optB88-vdW": [2.2, 4.1, 5.4], "RPBE": [0.9, 3.0, 4.5], "range": [2.6, 2.1, 1.7], "range_without_RPBE": [1.3, 1.0, 0.8]}}, "from_the_gas": {"about": "Of an ideal gas that is trapped at every collision, and then either leaves or takes this step, on 15 sites a nm². It assumes a free way to where the path begins, which may be a ready hole in the layer, so the real chance may be orders of magnitude lower.", "collisions_per_site_and_s_at_10_Pa": [4600.0, 4200.0, 3800.0], "log10_chance_per_collision_if_the_way_in_is_free": {"rev-vdW-DF2": [0.0, 0.0, 0.0], "r²SCAN+rVV10": [0.0, 0.0, 0.0], "optB88-vdW": [0.0, 0.0, 0.0], "RPBE": [-25.3, -21.9, -19.6], "range": [25.3, 21.9, 19.6], "range_without_RPBE": [0.0, 0.0, 0.0]}}}, "in_rev-vdW-DF2": {"apart": {"Ir(CH2CHCHCH2)(Cp)*": "Ir to 3 Ir; C to 1 Ir (×2)"}, "along_the_path": {"before": {"eV_against_the_top_on_the_structures_mesh": -1.06, "parting_C18–H19_Å": 1.08, "bonded": "Ir to 3 Ir; C to 1 Ir (×2)"}, "top": {"eV_against_the_top_on_the_structures_mesh": 0.0, "parting_C18–H19_Å": 1.47, "bonded": "Ir to 3 Ir; C to 1 Ir (×3); H to 1 Ir"}, "after": {"eV_against_the_top_on_the_structures_mesh": -0.68, "parting_C18–H19_Å": 2.56, "bonded": "Ir to 3 Ir; C to 1 Ir (×3); H to 2 Ir"}}, "at_the_top": {"bonds_to_the_slab_Å": {"Ir1–Ir(s)": [2.63, 2.64, 2.75], "C2–Ir(s)": [2.14], "C9–Ir(s)": [2.14], "C18–Ir(s)": [2.15], "H19–Ir(s)": [1.82]}, "own_bonds_Å": {"Ir1–C5": 2.17, "C2–C5": 1.47, "Ir1–C7": 2.17, "C5–C7": 1.43, "C7–C9": 1.47, "Ir1–C12": 2.29, "Ir1–C14": 2.31, "C12–C14": 1.43, "Ir1–C16": 2.24, "C14–C16": 1.42, "Ir1–C18": 2.19, "C16–C18": 1.47, "Ir1–C20": 2.19, "C12–C20": 1.42, "C18–C20": 1.47}, "bader_charge_e": 0.28, "bader_charges_e": {"Ir1": 0.41, "C2": -0.09, "C5": -0.08, "C7": -0.08, "C9": -0.09, "C12": -0.06, "C14": -0.06, "C16": -0.07, "C18": -0.23, "C20": -0.08}, "work_function_eV": {"the_layer_alone": 6.36, "with_it": 5.51}, "wavenumbers_cm-1": "1137i 69 81 110 138 161 175 201 205 217 289 327 394 428 454 456 514 540 548 562 610 761 764 769 788 797 813 828 854 873 898 902 913 923 985 1017 1018 1030 1032 1040 1057 1077 1130 1144 1158 1239 1314 1330 1368 1382 1403 1415 1460 2967 2972 3056 3069 3093 3098 3113 3118 3138 3149", "to_the_nearest_spectators_Å": ["H11–C(l) 2.31", "H4–C(l) 2.37", "H10–C(l) 2.54"], "structure_Å": "Ir1 0.00 0.00 1.81; C2 2.25 1.86 1.69; H3 3.23 1.49 1.35; H4 2.33 2.92 1.94; C5 1.65 1.04 2.76; H6 1.31 1.54 3.67; C7 1.90 -0.37 2.79; H8 1.75 -0.93 3.71; C9 2.73 -0.96 1.73; H10 3.53 -0.30 1.38; H11 3.16 -1.93 2.01; C12 -1.63 0.51 3.33; H13 -1.49 1.14 4.21; C14 -1.52 -0.92 3.29; H15 -1.27 -1.57 4.13; C16 -1.78 -1.35 1.96; H17 -1.79 -2.38 1.61; C18 -2.06 -0.18 1.12; H19 -3.20 0.11 0.24; C20 -1.95 0.98 2.03; H21 -2.15 2.01 1.75; Ir(s) -0.98 -0.23 -0.74; Ir(s) 1.52 -1.15 -0.02; Ir(s) 1.01 1.58 -0.03; Ir(s) -3.39 0.64 -1.50; C(l) 1.76 -3.76 1.82; C(l) 0.24 4.04 1.82; C(l) 5.71 -1.59 1.16"}}, "notes": ["In RPBE the reactant lies above the free molecule at this structure, so barriers and rates from that state mean little there."], "run_times": ["a search for a fragment's layers with the learned potential PET-MAD (196 atoms): 5,091 s on 16 vCPUs (AMD EPYC).", "anneals by molecular dynamics, and relaxations with a learned potential, and not DFT (148 atoms): 40 s on one shared H100.", "relaxations with a learned potential, and not DFT (148 atoms): 1 s on one shared H100.", "rev-vdW-DF2 relaxation of a slab in our DFT code, 4 runs (148 atoms): 504 to 1,521 s each on 16 vCPUs (AMD EPYC, Intel Xeon).", "rev-vdW-DF2 single point on a slab in our DFT code, with a search for lower electronic states, 4 runs (148 to 169 atoms): 121 to 1,355 s each on 16 vCPUs (AMD EPYC, Intel Xeon).", "a search for a fragment's poses with the learned potential PET-MAD (141 atoms): 1,799 s on 16 vCPUs (AMD EPYC).", "a search for a step's saddles with the learned potential PET-MAD, 3 runs (141 to 169 atoms): 927 to 3,980 s each on 16 vCPUs (AMD EPYC, Intel Xeon).", "a search for a fragment's poses among spectators with the learned potential PET-MAD (169 atoms): 2,028 s on 16 vCPUs (Intel Xeon).", "rev-vdW-DF2 search for a saddle and its ends in our DFT code, with the learned potential PET-MAD choosing the steps, 3 runs (169 atoms): 2,200 to 4,124 s each on 16 vCPUs (AMD EPYC, Intel Xeon).", "r²SCAN+rVV10 single point on a slab in our DFT code, with a search for lower electronic states, 2 runs (148 to 169 atoms): 468 to 614 s each on 16 vCPUs (Intel Xeon).", "optB88-vdW single point on a slab in our DFT code, with a search for lower electronic states, 2 runs (148 to 169 atoms): 105 to 262 s each on 16 vCPUs (AMD EPYC, Intel Xeon).", "RPBE single point on a slab in our DFT code, with a search for lower electronic states, 2 runs (148 to 169 atoms): 102 to 131 s each on 16 vCPUs (Intel Xeon).", "rev-vdW-DF2 force constants of an adsorbate by finite differences in our DFT code, 4 runs (169 atoms): 2,144 to 6,531 s each on 16 vCPUs (Intel Xeon)."]}